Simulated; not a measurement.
{"formula": "Cu2GaSe3", "space_group": "Imm2", "property": "plasma frequency and Fermi velocity", "method": {"name": "r²SCAN", "program": "The DFT code and BoltzTraP2 26.3.1", "known_error": "In our tests on 28 metals, its plasma frequencies missed the measured ones by 13% in the median and were mostly too high, most of all in the magnets Fe and FeSn, at 1.7 and 2.6 times the measured."}, "notes": ["BoltzTraP2 interpolated the bands from 711 irreducible k-points. The sums over the Fermi surface are at 300 K, without spin–orbit coupling. The plasma frequency is Drude's, unscreened. All electrons are taken to have one mean free path λ, which isn't calculated. Correlations that make electrons heavier are left out."], "structure": {"cell": {"a": 3.871, "b": 11.78, "c": 5.595}, "sites": [["Cu", "4d", 0, 0.3314, 0], ["Ga", "2a", 0, 0, 0.0171], ["Se", "2b", 0, 0.5, 0.2477], ["Se", "4d", 0, 0.1702, 0.2554]], "relaxed_in": "r²SCAN", "starting_structure": "a calculated one from the Alexandria database"}, "values": {"plasma_frequency_eV": 2.99, "rms_fermi_velocity_1e5_m_per_s": 3.81, "resistivity_times_mean_free_path_1e-16_ohm_m2": 22.3, "lowest_plasma_frequency_eV": 2.64, "highest_plasma_frequency_eV": 3.28, "resistivity_times_mean_free_path_along_best_axis_1e-16_ohm_m2": 19.2, "resistivity_times_mean_free_path_along_worst_axis_1e-16_ohm_m2": 30.7}, "ground_state": {"method": "r²SCAN", "program": "dft", "energy_above_hull_meV_per_atom": 0, "magnetic_order": "none"}, "notes_on_the_results": {"notes": ["The plasma frequency is 3.28 eV along a, 3.00 along c and 2.64 along b, with a root mean square of 2.99. On their own k-mesh, these sums have 0.50 states per eV and atom at the Fermi level.", "The resistivity times λ is 19.2 × 10⁻¹⁶ Ω m² along a, 20.1 along c and 30.7 along b, with a harmonic mean of 22.3."]}, "run_times": {"this_property": ["r²SCAN single point with band energies (6 atoms, 360 k-points, bands at 103 k-points): 28 s on 4 vCPUs (AMD EPYC).", "r²SCAN single point with band energies, 4 runs (6 atoms, 360 k-points): from 14 s (bands at 249 k-points) to 25 s (bands at 711 k-points) on 16 vCPUs (AMD EPYC), summing to 77 s.", "BoltzTraP2, band interpolation and Boltzmann transport, 3 runs (6 atoms, 4 bands): from 3 s (103 irreducible k-points) to 4 s (711 irreducible k-points) on 4 vCPUs (Intel Xeon), summing to 10 s.", "Together these used 23 vCPU-minutes."]}}